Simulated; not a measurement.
{"subject": "Diffusion of one Mo adatom on Cu(111) with Mg in a quarter of its top layer", "series": ["Adatoms on Cu(111) with Mg in a quarter of its top layer, in which the adatom changes", "Mo adatoms on Cu(111), with a solute in a quarter of its top layer, in which the solute changes"], "substrate": "The cell has Cu₆₀Mg₄ and one adatom, in 10.07 × 10.07 Å at 60°, and is 21.7 Å high. It was cut from the fcc crystal (a = 3.561 Å in r²SCAN+rVV10), with close-packed rows along x, and its lowest 32 atoms are held. The added element's arrangement is a chosen model, p(2×2), and wasn't compared with others, such as mixed, clustered or misfitted ones. The clean slab was relaxed in each semilocal method, also from one random shake, which found nothing lower by over 0.02 eV. No other reconstruction was tried, whatever the real face does.", "method": {"r²SCAN+rVV10": "Plane-wave PAW in the DFT code, with a cutoff of 450 eV (the middle of a smooth one), 3 × 3 k-points centred on Γ, Gaussian smearing of 0.15 eV extrapolated to zero, and a dipole correction. Spin is collinear, with a free moment. Each site and saddle is converged to 0.03 eV/Å on DFT's own forces, and each saddle's DFT curvature along its path is negative or nearly zero, unless a doubt says otherwise. Forces had an SCF tolerance of 1e-6 eV an atom, which is looser than the default. Each energy had the default, and the program's search for lower electronic states.", "PBEsol": "Converged in the same way at its own lattice constant (+0.1%), with a cutoff of 420 eV. Its points began at r²SCAN+rVV10's, and it had no search of its own for other sites or paths.", "RPBE": "Converged in the same way at its own lattice constant (+3.2%), with a cutoff of 420 eV. Its points began at r²SCAN+rVV10's, and it had no search of its own for other sites or paths.", "search": "The learned potential PET-MAD-S v1.6.0 and then PET-OMat-S v1.0.0, corrected to this case's 28 r²SCAN+rVV10 points, proposed the structures. From 10 unlike places it found 2 sites and traced 1 path between sites, and 5 exchanges with one surface atom, of which DFT followed the lowest if it came within about 0.6 eV of the hops. Every energy here is DFT's, but which sites a saddle joins, and the stability of each point in other directions, rest on that corrected potential.", "left_out": "The energies have no zero-point or thermal part, and no spin–orbit coupling. The cell is neutral, and the surface has no defects but those named."}, "known_errors": ["No measurement on a strained, capped, alloyed or partly covered metal was compared. Against 87 measured barriers on flat faces, mostly of metals, r²SCAN+rVV10's median error is 26% (0.08 eV), more often too high than too low, which misses our mark of 20%. Between cases that share an adatom or a substrate and differ by over 0.1 eV, it has the right order in 169 of 186 pairs, with a mean error of 47% of the mean difference. The measurements have errors too, and those of different laboratories sometimes differ severalfold. On the 67 that all three have, the median errors are 25% in r²SCAN+rVV10, 26% in PBEsol and 19% in RPBE.", "Against 26 measured adsorption energies of metal atoms, nearly all on metals, r²SCAN+rVV10's median error is 26% (0.53 eV; always guessing the measured median gives 15%), and it binds too strongly in 21. That misses our mark of 10%.", "A harder search from other starts, begun on another potential, was made for 24 random cases of this sort. It changed none of 31 barriers by over 0.03 eV, and 2 more had a value in only one of the searches. Rearranged structures are only met by chance, and it met one over 0.1 eV below the usual search's lowest in 1 of those cases. In one its lowest site was 1.6 eV (20%) higher.", "In 15 random cases on flat metals, two more layers with a finer k-mesh and more vacuum changed barriers by a mean of 0.01 eV (2% of their mean size) and at most 0.03 eV, and adsorption energies by a mean of 0.04 eV (1% or less of their mean size) and at most 0.14 eV. In 1 case the larger cell gave no barrier. In one more the two cells' lowest sites were unlike structures, 2.8 eV apart.", "In 11 random cases on flat metals, a wider cell changed barriers by a mean of 0.01 eV (3% of their mean size) and at most 0.07 eV, and adsorption energies by a mean of 0.04 eV (1% of their mean size) and at most 0.11 eV. In one more the two cells' lowest sites were unlike structures, 1.1 eV apart."], "meanings": "An adsorption energy is from the clean slab and the free atom, and is negative where the atom binds. A barrier for hopping is the highest saddle on the lowest route that was found from the adatom's lowest site to a copy of it, less that site's energy. A structure counts as rearranged, and not as a site, if an atom of the slab has left its place, or if the adatom lies over 2 Å below where it would touch the slab from above (by covalent radii). In an exchange the adatom takes a surface atom's place, and that atom becomes the adatom. Its barrier also counts from the lowest site.", "energies_eV": {"barrier for hopping, in the easiest direction": {"r²SCAN+rVV10": 0.616, "PBEsol": 0.736, "RPBE": 0.567}, "barrier for exchange with a surface atom": {"r²SCAN+rVV10": 1.12, "PBEsol": 0.93, "RPBE": 0.707}, "adsorption energy": {"r²SCAN+rVV10": -2.728, "PBEsol": -3.212, "RPBE": -2.352}}, "agreement_between_methods": ["The barrier for hopping spans 0.169 eV among these 3 methods, or 26% of their mean size.", "The adsorption energy spans 0.860 eV among these 3 methods, or 31% of their mean size.", "Of the easiest hop and exchange, the easiest hop is lower in r²SCAN+rVV10, PBEsol and RPBE.", "They agree on the sign of each energy that more than one of them gives."], "rates_per_second": {"about": "At 25, 100, 250 and 400 °C, for crossing one copy of that saddle from the site that its barrier counts from, by transition-state theory with no tunnelling or recrossing. Every method takes r²SCAN+rVV10's prefactors, which treat the adatom alone, on a held slab, as a quantum harmonic oscillator. The prefactors haven't been checked against measurements, and an error of 0.1 eV in a barrier changes a rate 49-fold at 25 °C and 5.6-fold at 400 °C.", "hopping, in the easiest direction": {"prefactor": "2.9e12, 2.9e12, 2.9e12, 2.9e12 (from vibrations of 2.4, 2.4 and 4.2 THz at the site, and 2.0 and 4.2 THz across the saddle)", "r²SCAN+rVV10": "1.1e2, 1.4e4, 3.4e6, 7.1e7", "PBEsol": "1.1e0, 3.3e2, 2.3e5, 8.9e6", "RPBE": "7.6e2, 6.4e4, 1.0e7, 1.6e8", "fastest_over_slowest": "7.2e2, 1.9e2, 42, 18"}, "exchange with a surface atom": {"prefactor": "2.9e12, 2.9e12, 2.9e12, 2.9e12 (assumed to be that for hopping in the easiest direction, so these rates may be tenfold off or more)", "r²SCAN+rVV10": "3.4e-7, 2.2e-3, 4.7e1, 1.2e4", "PBEsol": "5.5e-4, 8.0e-1, 3.2e3, 3.1e5", "RPBE": "3.3e0, 8.2e2, 4.5e5, 1.5e7", "fastest_over_slowest": "9.6e6, 3.8e5, 9.5e3, 1.2e3"}}, "routes_in_r²SCAN+rVV10": {"barrier for hopping, in the easiest direction": "Routes of this height span the whole plane. On the corrected potential one of them has 2 moves, of 2.9 and 2.9 Å, and advances by (-2.5, -4.4) Å.", "barrier for exchange with a surface atom": "On the corrected potential the Cu atom that is pushed out ends 2.9 Å from where the adatom was."}, "sites_and_saddles_in_r²SCAN+rVV10": {"lowest site": {"place": "an fcc hollow (above no atom of the second layer)", "nearest_neighbours_A": "2 Cu at 2.58, 1 Cu at 2.59, 1 Mg at 3.19", "height_over_the_clean_slab's_outermost_atom_A": 1.41, "most_displaced_atom_of_the_slab": "Mg, by 0.06 Å", "adatom's_Bader_charge_e": -0.06, "adatom's_Hirshfeld_moment_muB": 3.94, "cell's_moment_muB": 4.27, "change_in_the_work_function_eV": -0.27, "atoms_around_the_adatom_A": "Mo 0.00 0.00 0.00; Cu -1.30 -0.74 -2.10; Cu 1.30 -0.74 -2.10; Cu 0.00 1.51 -2.10; Mg 0.00 -2.89 -1.35; Mg -2.51 1.46 -1.35; Mg 2.51 1.46 -1.35"}, "saddle of the hop": {"energy_over_the_lowest_site_eV": 0.616, "place": "the site atop an atom", "nearest_neighbours_A": "1 Cu at 2.43", "height_over_the_clean_slab's_outermost_atom_A": 1.57, "most_displaced_atom_of_the_slab": "Cu, by 0.16 Å", "adatom's_Bader_charge_e": -0.04, "adatom's_Hirshfeld_moment_muB": 4.35, "cell's_moment_muB": 4.64, "change_in_the_work_function_eV": -0.29, "adatom's_rough_share_of_the_motion_along_the_path": 0.94, "atoms_around_the_adatom_A": "Mo 0.00 0.00 0.00; Cu 0.00 0.00 -2.43; Mg 2.56 0.00 -1.60; Mg -2.56 0.00 -1.61; Cu -1.25 2.16 -2.21; Cu 1.25 2.16 -2.21; Cu -1.26 -2.16 -2.21; Cu 1.26 -2.16 -2.21"}, "saddle of the exchange": {"energy_over_the_lowest_site_eV": 1.12, "nearest_neighbours_A": "2 Cu at 2.50, 1 Cu at 2.51, 2 Mg at 2.80", "height_over_the_clean_slab's_outermost_atom_A": 0.75, "most_displaced_atom_of_the_slab": "Cu, by 2.57 Å, with its neighbours 2 Cu at 2.34, 1 Mo at 2.50 Å", "adatom's_Bader_charge_e": -0.13, "adatom's_Hirshfeld_moment_muB": 3.45, "cell's_moment_muB": 4.17, "change_in_the_work_function_eV": 0.15, "adatom's_rough_share_of_the_motion_along_the_path": 0.7, "atoms_around_the_adatom_A": "Mo 0.00 0.00 0.00; Cu -2.12 -1.24 0.46; Cu 0.64 1.92 -1.48; Cu 1.98 -0.41 -1.48; Mg 0.59 -2.61 -0.82; Mg -1.96 1.82 -0.83; Cu -3.17 -0.37 -1.44; Cu -1.90 -2.57 -1.45; Cu -0.66 1.06 -3.38; Cu 0.59 -1.10 -3.38; Mg 3.08 1.78 -0.65; Cu 1.87 1.08 -3.44; Cu -1.89 -1.09 -3.44"}, "end of the exchange": {"place": "in the place of the atom that it pushed out", "nearest_neighbours_A": "1 Cu at 2.42, 2 Cu at 2.50, 2 Cu at 2.55, 1 Cu at 2.57, 2 Cu at 2.60, 1 Mg at 2.79, 1 Mg at 2.80", "height_over_the_clean_slab's_outermost_atom_A": -0.62, "most_displaced_atom_of_the_slab": "Cu, by 2.45 Å, with its neighbours 2 Cu at 2.42, 1 Mo at 2.42 Å", "adatom's_Bader_charge_e": 0.0, "adatom's_Hirshfeld_moment_muB": 1.13, "cell's_moment_muB": 1.49, "change_in_the_work_function_eV": -0.14, "atoms_around_the_adatom_A": "Mo 0.00 0.00 0.00; Cu -1.32 -0.77 1.88; Cu 2.50 -0.12 -0.03; Cu 1.15 2.22 -0.03; Cu -0.06 1.46 -2.09; Cu 1.23 -0.78 -2.09; Cu -1.31 -0.75 -2.08; Cu -1.27 -2.27 -0.02; Cu -2.60 0.04 -0.01; Mg 1.23 -2.30 1.00; Mg -1.37 2.22 1.00; Cu 2.47 1.43 -2.01; Cu -0.03 -2.92 -2.04; Cu -2.54 1.44 -2.04"}, "other site 1": {"energy_over_the_lowest_site_eV": 0.032, "place": "an hcp hollow (above an atom of the second layer)", "nearest_neighbours_A": "3 Cu at 2.59, 2 Mg at 3.21", "height_over_the_clean_slab's_outermost_atom_A": 1.44, "most_displaced_atom_of_the_slab": "Mg, by 0.07 Å", "adatom's_Bader_charge_e": -0.06, "adatom's_Hirshfeld_moment_muB": 3.98, "cell's_moment_muB": 4.35, "change_in_the_work_function_eV": -0.29, "atoms_around_the_adatom_A": "Mo 0.00 0.00 0.00; Cu -1.29 0.74 -2.12; Cu 1.29 0.74 -2.12; Cu 0.00 -1.49 -2.12; Mg 0.00 2.90 -1.37; Mg -2.51 -1.45 -1.37; Mg 2.51 -1.45 -1.37; Cu 0.00 0.00 -4.15"}}, "clean_surface": {"work_function_eV": {"r²SCAN+rVV10": 3.97, "PBEsol": 3.96, "RPBE": 3.83}}, "free_atom": {"moment_muB": {"r²SCAN+rVV10": 6.0, "PBEsol": 6.0, "RPBE": 6.0}}, "run_times": ["r²SCAN+rVV10 relaxation of a bulk metal in the DFT code (1 atoms): 8 s on 8 vCPUs (AMD EPYC).", "r²SCAN+rVV10 relaxation of a clean slab (64 atoms): 278 s on 16 vCPUs (AMD EPYC).", "search for sites and paths on the learned potential PET-MAD-S v1.6.0 (65 atoms): 278 s on 8 vCPUs (Intel Xeon).", "r²SCAN+rVV10 single points that steer the search in the DFT code, 10 runs (65 atoms): 73 to 658 s each on 16 vCPUs (AMD EPYC, Intel Xeon, Intel Xeon Platinum 8488C).", "search for sites and paths on the learned potential PET-OMat-S v1.0.0, corrected to the DFT points so far, 3 runs (65 atoms): 164 to 272 s each on 8 vCPUs (AMD EPYC).", "r²SCAN+rVV10 points that settle a minimum, and its search for lower states, in the DFT code, 3 runs (65 atoms): 421 to 611 s each on 16 vCPUs (AMD EPYC, Intel Xeon).", "r²SCAN+rVV10 points that settle a saddle, and its search for lower states, in the DFT code, 2 runs (65 atoms): 398 to 483 s each on 16 vCPUs (Intel Xeon, Intel Xeon 6975P-C).", "r²SCAN+rVV10 single point of a clean slab, with the search for lower states, in the DFT code (64 atoms): 531 s on 16 vCPUs (Intel Xeon).", "r²SCAN+rVV10 states of a free atom in the DFT code (1 atoms): 25 s on 8 vCPUs (AMD EPYC).", "r²SCAN+rVV10 single points for the adatom's vibrations in the DFT code, 2 runs (65 atoms): 440 to 489 s each on 16 vCPUs (AMD EPYC, Intel Xeon).", "PBEsol relaxation of a bulk metal in the DFT code (1 atoms): 7 s on 8 vCPUs (AMD EPYC).", "PBEsol relaxation of a clean slab, 2 runs (64 atoms): 27 to 180 s each on 16 vCPUs (AMD EPYC, Intel Xeon).", "PBEsol single point of a clean slab, with the search for lower states, in the DFT code (64 atoms): 233 s on 16 vCPUs (AMD EPYC).", "PBEsol states of a free atom in the DFT code (1 atoms): 10 s on 8 vCPUs (AMD EPYC).", "PBEsol points that settle a minimum, and its search for lower states, in the DFT code, 2 runs (65 atoms): 174 to 220 s each on 16 vCPUs (AMD EPYC).", "PBEsol points that settle a saddle, and its search for lower states, in the DFT code, 2 runs (65 atoms): 286 to 1,012 s each on 16 vCPUs (AMD EPYC, Intel Xeon).", "RPBE relaxation of a bulk metal in the DFT code (1 atoms): 6 s on 8 vCPUs (AMD EPYC).", "RPBE relaxation of a clean slab, 2 runs (64 atoms): 39 to 276 s each on 16 vCPUs (AMD EPYC).", "RPBE single point of a clean slab, with the search for lower states, in the DFT code (64 atoms): 265 s on 16 vCPUs (AMD EPYC).", "RPBE states of a free atom in the DFT code (1 atoms): 9 s on 8 vCPUs (AMD EPYC).", "RPBE points that settle a minimum, and its search for lower states, in the DFT code, 2 runs (65 atoms): 198 to 706 s each on 16 vCPUs (AMD EPYC, Intel Xeon).", "RPBE points that settle a saddle, and its search for lower states, in the DFT code, 2 runs (65 atoms): 244 to 382 s each on 16 vCPUs (AMD EPYC, Intel Xeon 6975P-C)."]}